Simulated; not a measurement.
{"formula": "SrTe", "space_group": "Fm-3m", "property": "point defect", "of": {"defect": "Sb on Te's site"}, "method": {"name": "HSE06 supercell at one k-point, with the atoms held where r²SCAN+rVV10 left them after a search in PBEsol, and corrected for its size", "program": "VASP 6.6.1, with our DFT code for the band gap and the permittivities, and pydefect 0.10.1 for the correction", "known_error": "Only two deep acceptors' levels were checked, which were 0.06 and 0.13 eV deeper than measured."}, "notes": ["Charges from +3 to −1 were calculated, in a supercell of 54 atoms whose images lie 14.1 Å apart. There, at one mean-value k-point, away from Γ, VASP relaxed 18 defect structures with PBEsol, and then, with r²SCAN+rVV10, the best at each charge that the defect held. A relaxation stops, often at its first step in the second functional, once it is predicted to gain under 4 meV more in the first or 8 meV in the second, and that gain is counted. One that runs out of steps may have up to 50 meV left. The size correction (after Kumagai and Oba) uses a static permittivity of 10.2.", "Each charge's spin was chosen at a k-point that splits degenerate levels, and in PBEsol unless another came close there, so a higher one may be the true one. Only the nearest neighbours are listed, so longer bonds may be left out.", "The remaining notes are on the crystal's structure and ground state.", "The gap in r²SCAN+rVV10 is typically 20 to 30% too narrow, by our tests.", "With spin–orbit coupling a gap in r²SCAN+rVV10 is usually too narrow, so it needn't be nearer the real one than the gap without."], "caution": "Some of these results are doubtful; see the notes after them.", "structure": {"cell": {"a": 6.666}, "sites": [["Sr", "4a", 0, 0, 0], ["Te", "4b", 0.5, 0.5, 0.5]], "relaxed_in": "r²SCAN+rVV10", "starting_structure": "a calculated one from the Materials Project"}, "values": {"host_band_gap_eV": 2.45, "stable_charges": [1, 0, -1], "transition_levels": [{"charges": "+1/0", "above_valence_band_eV": 0.21, "below_conduction_band_eV": 2.24}, {"charges": "0/-1", "above_valence_band_eV": 0.88, "below_conduction_band_eV": 1.56}]}, "ground_state": {"method": "r²SCAN+rVV10", "program": "our DFT code", "energy_above_hull_meV_per_atom": 0, "magnetic_order": "none"}, "notes_on_the_results": {"notes": ["VASP then ran HSE06 on four of the defect's structures and on the perfect cell, with the atoms held. Those are the states that were stable in r²SCAN or might become so, and the hybrid hasn't tested any other charge. The valence-band top is the perfect cell's highest level, moved by r²SCAN's step from its k-point to the true top, and the gap of 2.4 eV is HSE06's by our DFT code. These values leave out spin–orbit coupling, which narrows the ground state's gap by 0.27 eV.", "As the Fermi level rises through the gap, the defect's charge goes from +1 to 0, then −1. (+1/0) lies 0.21 eV above the valence-band top and 2.24 eV below the conduction-band bottom. (0/−1) lies 0.88 eV above the valence-band top and 1.56 eV below the conduction-band bottom.", "Counting from the valence-band top, the study from r²SCAN+rVV10's energies, in the same gap, has (+1/0) at 0.28 eV; (0/−1) at 0.92 eV.", "At a charge of −1, it has 6 Sr at 3.25 Å, where Te had 6 Sr at 3.33 Å. At a charge of 0, with one unpaired electron and 71% of the atoms' spin on one Sb, it has 6 Sr at 3.35 Å, where Te had 6 Sr at 3.33 Å. At a charge of +1, with two unpaired electrons and 65% of the atoms' spin on one Sb, it has 6 Sr at 3.45 Å, where Te had 6 Sr at 3.33 Å.", "HSE06 often makes so wide a gap too narrow, by a few tenths of an eV or, in the widest, by over 2 eV, so levels may lie further from one edge or both than is given, and one just inside the true gap may be missed."]}, "run_times": {"this_property": ["Our DFT code, r²SCAN single point, 2 runs (2 atoms): 5 s (8×8×8 k-mesh) and 6 s (5×5×5 k-mesh) on 4 vCPUs (AMD EPYC).", "Our DFT code, r²SCAN single point with band energies, 4 runs (2 atoms): from 4 s (5×5×5 k-mesh, bands at 6 k-points) to 6 s (5×5×5 k-mesh, bands at 12 k-points) on 4 vCPUs (AMD EPYC), summing to 21 s.", "Our DFT code, HSE06 single point with band energies (2 atoms, 5×5×5 k-mesh, bands at 1 k-point): 5 s on 16 vCPUs (AMD EPYC).", "Our DFT code, r²SCAN DFPT Γ-point phonons, permittivity and Born charges with their ground state (2 atoms, 6×6×6 k-mesh, further k-points of its own for the field's response): 11 s on 4 vCPUs (AMD EPYC).", "pydefect, finite-size charge corrections, 23 runs: 2 to 3 s each on 4 vCPUs (AMD EPYC), summing to 61 s.", "Its runs, timed or not, include those on the perfect crystal, and the semilocal search for the defect's structures."]}}